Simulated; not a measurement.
{"formula": "Zn2GeSiN4", "space_group": "I-4", "property": "dielectric response", "method": {"name": "r²SCAN perturbation theory, at 0 K", "program": "dft", "known_error": "In our tests against measurements, in r²SCAN, electronic permittivities of main-group and closed-shell compounds were typically 4% too high (65 crystals), and static ones under 20 were 4% off (85, mostly measured at room temperature)."}, "notes": ["The indices and the reflectance, at normal incidence, hold well below the gap and above the vibrations, and the polarisability is by Clausius and Mossotti's relation. A single permittivity is a mean over directions, and the single index and the reflectance follow from the mean electronic permittivity. The principal indices are listed lowest first, and the birefringence is their spread.", "Tensors have x along a and y in the plane of a and b, and a Born tensor is that of the atom at its site's listed position, with a row for each direction of the field. An element's sites are numbered in the structure's order.", "The listed frequencies are harmonic, at Γ and transverse, with each degenerate set given once. Stability away from Γ wasn't calculated.", "The static permittivity is for a cell that keeps its shape, so it leaves out any part from a piezoelectric strain.", "The remaining notes are on the crystal's structure and ground state.", "The gap in r²SCAN is typically 20 to 30% too narrow, by our tests."], "values": {"static_permittivity": 9.6, "electronic_permittivity": 5.17, "ionic_permittivity": 4.43, "refractive_index": 2.27, "principal_refractive_indices": [2.268, 2.277, 2.277], "birefringence": 0.009, "reflectance_below_the_gap": 0.151, "electronic_polarisability_Å3_per_formula_unit": 11.9, "static_permittivity_tensor": [[9.53, 0, 0], [0, 9.53, 0], [0, 0, 9.75]], "electronic_permittivity_tensor": [[5.18, 0, 0], [0, 5.18, 0], [0, 0, 5.14]], "born_charges_e": [{"site": "Zn1", "mean": 1.96, "tensor": [[2.03, -0.03, 0], [0.03, 2.03, 0], [0, 0, 1.81]]}, {"site": "Zn2", "mean": 1.97, "tensor": [[2.06, -0.06, 0], [0.06, 2.06, 0], [0, 0, 1.78]]}, {"site": "Ge", "mean": 3.24, "tensor": [[3.17, 0.06, 0], [-0.06, 3.17, 0], [0, 0, 3.4]]}, {"site": "Si", "mean": 3.18, "tensor": [[3.09, 0.24, 0], [-0.24, 3.09, 0], [0, 0, 3.36]]}, {"site": "N", "mean": -2.59, "tensor": [[-2.47, 0.02, 0.11], [0.13, -2.7, -0.5], [0.14, -0.4, -2.59]]}], "infrared_active_frequencies_cm-1": [178, 181, 203, 250, 387, 442, 495, 560, 647, 689, 819, 833], "permittivity_that_each_adds": [0.0, 0.0, 0.15, 0.29, 0.78, 0.58, 0.26, 0.47, 1.09, 0.0, 0.48, 0.34], "other_optical_frequencies_cm-1": [582, 635, 835], "highest_polar_longitudinal_frequency_cm-1": 936}, "structure": {"cell": {"a": 4.496, "c": 8.515}, "sites": [["Zn", "2a", 0, 0, 0], ["Zn", "2c", 0, 0.5, 0.25], ["Ge", "2b", 0, 0, 0.5], ["Si", "2d", 0, 0.5, 0.75], ["N", "8g", 0.2059, 0.2607, 0.6299]], "relaxed_in": "r²SCAN", "starting_structure": "a calculated one from the Open Quantum Materials Database"}, "ground_state": {"method": "r²SCAN", "program": "dft", "energy_above_hull_meV_per_atom": 9, "magnetic_order": "none"}, "notes_on_the_results": {"notes": ["Of the 4.43 that the ions add to the mean permittivity, 1.09 comes from the vibration at 647 cm⁻¹ (kinetic energy 71% N and 21% Si), 0.78 from that at 387 cm⁻¹ (37% Si, 30% N, 22% Ge and 11% Zn) and 0.58 from that at 442 cm⁻¹ (40% N, 33% Ge and 20% Si). The lowest vibration that adds 0.1 or more is at 203 cm⁻¹ (57% Zn and 26% Ge), and adds 0.15. The polar vibrations' mean frequency, weighted by what each adds and taken over inverse squares, is 441 cm⁻¹.", "The lowest optical vibration's kinetic energy is 90% Zn, and the highest one's 100% N."]}, "run_times": {"this_property": ["r²SCAN DFPT Γ-point phonons, permittivity and Born charges with their ground state (8 atoms, 5×5×5 k-mesh, 6×6×6 k-mesh for the field's response in a reduced basis): 2.2 min on 16 vCPUs (AMD EPYC)."]}}